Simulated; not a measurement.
{"step": "cyclo[C(CH3)CH2CH2CHCH]* → MeCpH* + H*", "abbreviations": {"MeCpH": "1-methylcyclopentadiene, C6H8"}, "face": "Rh(111)", "about": "Part of a network of reactions for the thermal atomic layer deposition of Rh on itself. The slab was cut from the crystal at rev-vdW-DF2's lattice (a = 3.811 Å), and is 6.6 Å thick, with its lowest 50% of atoms held. In rev-vdW-DF2's tests of this slab with Cl, CO and an adatom, a finer k-mesh than the energies' moved an energy of adsorption by up to 0.01 eV (0.6%), a wider cell (where the site was the same) by 0.04 eV (2.1%), and more held layers by 0.06 eV (3.0%), where the percentages are of those energies' mean size. The clean slab has no moment in rev-vdW-DF2, but r²SCAN+rVV10 has a magnetic state that is 3 meV an atom lower, which isn't used.", "method": "Plane-wave PAW DFT in our DFT code. rev-vdW-DF2 made the structures and vibrations, from starts that learned potentials proposed, and r²SCAN+rVV10, optB88-vdW and RPBE are single points on those structures. optB88-vdW is close kin to rev-vdW-DF2, so their agreement shows little, and RPBE has no dispersion, so it binds large fragments too weakly. A star marks what is adsorbed. Each fragment is alone in its cell on a clean face, where a film that grows is crowded and rough. Energies are electronic, with no zero-point energy unless they say so. The slab is Rh64, with its lowest 32 atoms held, in a cell of 1.01 nm² by 22.5 Å, with a dipole correction. Its k-mesh is 2×2 shifted for structures and 3×3 shifted for energies, which are extrapolated from a Gaussian smearing of 0.2 eV. Each energy had a search for lower electronic states. rev-vdW-DF2's also tested for a magnet, and the other methods have spin only where it found one. Wavenumbers are with the slab held still, so by the reduced mass the stretch of a bond to one of its atoms is too low, by up to about half where that atom is much the lighter. Reactants and products are each at their lowest found, and apart, from runs that aren't among those timed here. Atoms count as bonded within 1.22 times the sum of their covalent radii plus 0.1 Å, and hollows of different stacking aren't told apart.", "search": "The learned potential PET-MAD began 18 scans and 40 guesses with the bonds half made, and refined the lowest, which it also tried at 24 other places. Another learned potential climbed from 32 copies of the lowest tops. DFT tried 1 of the lowest paths, and a lower one may exist. Moves between sites and conformers are taken to be faster than the step. One calculator jumped between all these structures, which is the likely cause of any warning on its trajectory's energy.", "known_errors": ["Against 15 barriers of small molecules on Ru, Rh, Ir and NiAl, derived from measurements (three are those of functionals that match molecular beams, one of them RPBE), the mean absolute error was 0.41 eV (46% of the mean size) in rev-vdW-DF2, 0.50 (55%) in r²SCAN+rVV10, 0.35 (39%) in optB88-vdW and 0.16 (18%) in RPBE. On average rev-vdW-DF2 put the 7 from the gas 0.56 eV (77%) too low, the 5 splittings on the surface 0.29 eV (31%) too low and the 3 recombinations 0.28 eV (22%) too high. In rev-vdW-DF2, 29 differences between them of over 0.2 eV (0.87 on average) were 58% off, and 86% had the right sign. So rev-vdW-DF2 missed our pass mark (0.2 eV and 25%, with differences under 50% off and 85% right in sign). RPBE met it. Trends between faces are barely tested. No measured case had a halogen, a precursor or a large ligand, or was on Mo or a silicide.", "A random 162 steps were searched again on PET-MAD alone, about three times as hard and from another seed. In rev-vdW-DF2 its top was over 0.1 eV lower (about 14% of a typical barrier) in 24, and that much higher in 11. Only 10 of the lower ones were converged saddles that lead to the products, and those were at most 0.5 eV lower.", "As a test of the program alone, VASP made r²SCAN+rVV10 single points on the same structures for 1099 steps of smaller fragments without spin. Its barriers differed from our DFT code's by a mean 0.004 eV (0.6% of their mean size), and by at most 0.03."], "outcome": "The top is a saddle that was converged on DFT's forces, with a negative curvature along its mode. DFT relaxations from its two sides gave the structures before and after it. Those could stop at 0.05 eV/Å, so either may be a shelf and no true minimum. The saddle's mode hardly changes the reacting C–H distance, so it's mainly another motion, such as a turn, a slide or an approach to the slab.", "top_above_the_reactants_eV": {"rev-vdW-DF2": 0.37, "r²SCAN+rVV10": 0.42, "optB88-vdW": 0.38, "RPBE": 0.4, "range": "0.05 eV, 13% of their mean size (0.05 eV without RPBE)"}, "reaction_energy_eV": {"rev-vdW-DF2": -0.43, "r²SCAN+rVV10": -0.48, "optB88-vdW": -0.36, "RPBE": -0.3, "range": "0.18 eV, 46% of their mean size (0.12 eV without RPBE)", "signs": "agree"}, "rates": {"about": "By transition-state theory, at kT/h over the highest in free energy of the top and the two sides, with no tunnelling, diffusion or count of equivalent paths. Where two fragments meet, a constant is per site, and is to be multiplied by both coverages. The adsorbate's atoms vibrate harmonically on a rigid slab, with imaginary modes and those under 50 cm⁻¹ raised to that, which understates the entropy of what is loosely bound.", "°C": [200, 300, 400], "forward": {"rev-vdW-DF2_zero_point_change_to_the_top_eV": -0.04, "rev-vdW-DF2_prefactor_over_the_top_at_300_°C_per_s": "3.5e+12", "log10_rate_constant_per_s": {"rev-vdW-DF2": [8.9, 9.6, 10.0], "r²SCAN+rVV10": [8.5, 9.2, 9.7], "optB88-vdW": [8.9, 9.5, 10.0], "RPBE": [8.6, 9.3, 9.8], "range": [0.4, 0.4, 0.3], "range_without_RPBE": [0.4, 0.4, 0.3]}}, "backward": {"rev-vdW-DF2_zero_point_change_to_the_top_eV": 0.08, "rev-vdW-DF2_prefactor_over_the_top_at_300_°C_per_s": "7.9e+12", "log10_rate_constant_per_s": {"rev-vdW-DF2": [3.4, 5.1, 6.2], "r²SCAN+rVV10": [2.5, 4.3, 5.6], "optB88-vdW": [4.0, 5.6, 6.7], "RPBE": [4.5, 6.0, 7.0], "range": [2.0, 1.7, 1.4], "range_without_RPBE": [1.5, 1.3, 1.1]}}}, "in_rev-vdW-DF2": {"apart": {"cyclo[C(CH3)CH2CH2CHCH]*": "C to 1 Rh (×2); C to 2 Rh", "MeCpH*": "C to 1 Rh (×4)", "H*": "H to 3 Rh"}, "along_the_path": {"before": {"eV_against_the_top_on_the_structures_mesh": -0.37, "parting_C10–H12_Å": 1.13, "bonded": "C to 1 Rh (×2); C to 2 Rh"}, "top": {"eV_against_the_top_on_the_structures_mesh": 0.0, "parting_C10–H12_Å": 1.15, "bonded": "C to 1 Rh (×4)"}, "after": {"eV_against_the_top_on_the_structures_mesh": -0.45, "parting_C10–H12_Å": 2.21, "bonded": "C to 1 Rh (×4); H to 3 Rh"}}, "at_the_top": {"bonds_to_the_slab_Å": {"C5–Rh(s)": [2.15], "C6–Rh(s)": [2.15], "C8–Rh(s)": [2.15], "C10–Rh(s)": [2.52]}, "own_bonds_Å": {"C1–C5": 1.51, "C5–C6": 1.49, "C6–C8": 1.46, "C8–C10": 1.51, "C10–H12": 1.15, "C5–C13": 1.54, "C10–C13": 1.54}, "bader_charge_e": -0.09, "bader_charges_e": {"C1": 0.01, "C5": -0.06, "C6": -0.1, "C8": -0.1, "C10": -0.03, "C13": 0.04}, "work_function_eV": {"clean": 5.43, "with_it": 4.4}, "d_band_centre_of_the_bonded_atoms_when_clean_eV": -1.77, "largest_move_of_a_slab_atom_Å": 0.17, "wavenumbers_cm-1": "157i 70 96 111 204 206 257 306 348 408 499 579 679 704 760 822 844 886 910 938 965 989 1029 1079 1107 1151 1166 1210 1229 1280 1298 1345 1358 1392 1410 1418 2278 2846 2875 2899 2939 2959 2963 2971 3025", "structure_Å": "C1 0.00 0.00 2.86; H2 -1.00 0.10 2.39; H3 -0.12 0.25 3.94; H4 0.30 -1.06 2.80; C5 1.02 0.92 2.23; C6 0.63 2.35 2.06; H7 -0.31 2.71 2.52; C8 1.83 3.16 2.12; H9 1.76 4.21 2.44; C10 2.99 2.32 2.60; H11 3.56 2.81 3.41; H12 3.81 2.17 1.80; C13 2.38 0.96 2.95; H14 3.03 0.10 2.71; H15 2.18 0.92 4.04; Rh(s) 1.32 0.49 0.15; Rh(s) -0.03 2.83 0.08; Rh(s) 2.68 2.90 0.16"}}, "run_times": ["a search for a fragment's poses with the learned potential PET-MAD (79 atoms): 688 s on 16 vCPUs (AMD EPYC).", "a search for a step's saddles with the learned potential PET-MAD (79 atoms): 897 s on 16 vCPUs (Intel Xeon).", "rev-vdW-DF2 search for a saddle and its ends in our DFT code, with the learned potential PET-MAD choosing the steps (79 atoms): 6,222 s on 16 vCPUs (Intel Xeon).", "rev-vdW-DF2 relaxation of a slab in our DFT code (64 atoms): 27 s on 16 vCPUs (AMD EPYC).", "rev-vdW-DF2 single point on a slab in our DFT code, with a search for lower electronic states, 3 runs (64 to 79 atoms): 21 to 775 s each on 16 vCPUs (AMD EPYC, Intel Xeon).", "r²SCAN+rVV10 single point on a slab in our DFT code, with a search for lower electronic states, 2 runs (64 to 79 atoms): 103 to 627 s each on 16 vCPUs (AMD EPYC, Intel Xeon).", "optB88-vdW single point on a slab in our DFT code, with a search for lower electronic states, 2 runs (64 to 79 atoms): 43 to 55 s each on 16 vCPUs (AMD EPYC).", "RPBE single point on a slab in our DFT code, with a search for lower electronic states, 2 runs (64 to 79 atoms): 26 to 35 s each on 16 vCPUs (AMD EPYC).", "searches for saddles and their ends with a learned potential, and not DFT (79 atoms): 23 s on one shared H100.", "rev-vdW-DF2 force constants of an adsorbate by finite differences in our DFT code, 3 runs (79 atoms): 405 to 1,103 s each on 16 vCPUs (AMD EPYC, Intel Xeon)."]}